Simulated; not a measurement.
{"formula": "CsTl3(SeO3)2", "space_group": "P-3", "property": "effective masses", "method": {"name": "r²SCAN without spin–orbit coupling or phonons, as the bare bands' conductivity masses, averaged over each edge's carriers at 300 K", "program": "The DFT code and BoltzTraP2 26.3.1", "known_error": "Without spin–orbit coupling, masses in compounds of Tl, Pb, Bi, Po or At can be far off, and in our tests on two lead chalcogenides were about four times the measured ones or more."}, "notes": ["A carrier's mass is the harmonic mean over directions.", "The distance to the next band is the least at one k-point, among the states within 0.1 eV of the edge.", "Spin–orbit coupling on its heavy atoms can change the masses markedly.", "Coordinates of k are in the reciprocal axes of the conventional cell.", "The remaining notes are on the crystal's structure and ground state.", "The gap in r²SCAN is typically 20 to 30% too narrow, by our tests.", "With spin–orbit coupling a gap in r²SCAN is usually too narrow, so it needn't be nearer the real one than the gap without."], "structure": {"cell": {"a": 6.299, "c": 7.525}, "sites": [["Cs", "1a", 0, 0, 0], ["Tl", "1b", 0, 0, 0.5], ["Tl", "2d", "1/3", "2/3", 0.1588], ["Se", "2d", "1/3", "2/3", 0.6442], ["O", "6g", 0.1107, 0.4048, 0.7404]], "relaxed_in": "r²SCAN", "starting_structure": "a calculated one, made by putting other elements into a structure from the Materials Project or the Crystallography Open Database and relaxing it with the learned potential PET-OMat"}, "values": {"electron_mass_mₑ": 1.4, "electron_masses_by_direction_mₑ": {"in the ab plane": 1.5, "along c": 1.2}, "electron_density_of_states_mass_mₑ": 4.1, "effective_density_of_conduction_states_at_300_K_per_cm3": 2.1e+20, "conduction_bottom_at": "near k = (0, 0.34, 0.14)", "distance_to_the_next_conduction_band_eV": 0.1, "hole_mass_mₑ": 0.88, "hole_masses_by_direction_mₑ": {"in the ab plane": 1.2, "along c": 0.57}, "hole_density_of_states_mass_mₑ": 0.92, "effective_density_of_valence_states_at_300_K_per_cm3": 2.2e+19, "valence_top_at": "Γ", "distance_to_the_next_valence_band_eV": 0.73}, "ground_state": {"method": "r²SCAN", "program": "dft", "energy_above_hull_meV_per_atom": 40, "magnetic_order": "none"}, "run_times": {"this_property": ["r²SCAN single point with band energies, 2 runs (12 atoms, 36 k-points): 8 s (bands at 1 k-point) and 21 s (bands at 52 k-points) on 4 vCPUs (Intel Xeon).", "r²SCAN single point with band energies, 4 runs (12 atoms, 36 k-points): from 15 s (bands at 320 k-points) to 33 s (bands at 278 k-points) on 16 vCPUs (Intel Xeon), summing to 84 s.", "BoltzTraP2, band interpolation and Boltzmann transport (12 atoms, 4 bands, 552 irreducible k-points): 6 s on 4 vCPUs (AMD EPYC).", "Together these used 25 vCPU-minutes."]}}